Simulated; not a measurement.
{"material": "amorphous Al₀.₉Sc₀.₁O₁.₅ on GaN", "family": "amorphous insulators on GaN and silicon carbide", "design": {"channel": "GaN", "host": "Al", "guest": "Sc", "share": 0.1, "nitrogen": 0}, "what": "one periodic stack of amorphous Al₀.₉Sc₀.₁O₁.₅ and GaN(0001), with two interfaces", "formula": "Al45Ga120Sc5H18N120O84", "method": "Quenched from the melt with the learned potential PET-MAD, and partly relaxed in r²SCAN with the channel's inner planes held. The barriers use this stack's line-up, HSE06 edges for the channel, and dielectric-dependent PBE0 edges for the vibrating glass. The channel is two mirrored halves, whose backs are capped with hydrogen and face each other across a gap.", "check_against_measurements": {"summary": "Barriers for holes were compared with 18 photoemission values from three groups, mostly of simple oxides on GaN. A change of insulator within one group's values was 0.63 eV off, against 1.03 eV for predicting no change, but among the metal oxides alone it was hardly better than predicting no change. Barriers for electrons failed the same check (1.6 eV off, no better than no change), and oxynitrides, the interface's own dipole and the other properties are unchecked.", "properties": {"barrier for holes": {"bar": "missed, with an error in a change of 0.63 eV, where 0.5 was allowed and predicting no change gives 1.03", "least_change_taken_as_resolved": "0.65 eV"}}, "failed": {"barrier for electrons": "an error in a change of 1.63 eV, against a bar of 0.50 and 1.60 for predicting no change"}}, "known_limit": "Against 12 measured cases on GaN and SiC, ten of this method's conduction edges were within about 0.8 eV, as often high as low. MgO's was about 3 eV too low, and that of an oxide of Al and Ti 1.5 eV too high. So a change in the barrier for electrons between insulators was no better than predicting none.", "caveats": ["By our own rule, a cell is partly crystallised if its cations' strongest Bragg peak is over half a perfect crystal's. Glassy ones have 0.15 to 0.4 of it, and some lie between.", "The hybrid's gaps of these glasses can miss those of real films by about 2 eV either way. Silica's is 9.9 eV against a measured 8.9 (Afanas'ev and Stesmans, 2000), and MgO's barriers on GaN are 2.3 eV for holes and 0.1 for electrons, against a measured 1.2 and 2.8 (Supardan and colleagues, 2019)."], "against_photoemission": "This very pair wasn't compared. In the check's Al₂O₃ on GaN, the insulator's conduction edge over the channel's valence edge is 0.13 eV above the median of 3 series of measurements (whose values span 0.8 eV), and the barrier for holes is within 0.1 eV of the median of 2 series of measurements (whose values span 0.8 eV). This design may miss by another amount.", "quench_ps": 13.8, "partly_crystallised": false, "strongest_bragg_peak_of_the_cations": 0.225, "barriers_ev": {"electrons": 2.074, "holes": 1.772}, "r2scan_gap_at_one_k_point_ev": 2.306, "largest_force_left_ev_angstrom": 0.071, "structure_from_learned_potential": {"lattice_angstrom": [[9.567, 5.524, 0.0], [-9.567, 5.524, 0.0], [0.0, 0.0, 45.518]], "sites_fractional": [["Ga", 0.9982, 0.4996, 0.617], ["Ga", 0.1601, 0.8347, 0.6162], ["Ga", 0.9972, 0.0058, 0.6172], ["Ga", 0.1647, 0.3347, 0.6145], ["Ga", 0.334, 0.6686, 0.616], ["Ga", 0.3325, 0.1694, 0.6127], ["Ga", 0.4941, 0.4965, 0.6151], ["Ga", 0.6606, 0.8381, 0.6175], ["Ga", 0.4938, 0.0018, 0.6153], ["Ga", 0.6674, 0.3397, 0.6182], ["Ga", 0.8254, 0.6669, 0.6177], ["Ga", 0.8224, 0.1642, 0.6161], ["N", 0.1644, 0.668, 0.6038], ["N", 0.3265, 0.9979, 0.6014], ["N", 0.164, 0.1684, 0.6013], ["N", 0.3305, 0.501, 0.6013], ["N", 0.4945, 0.8357, 0.6016], ["N", 0.5022, 0.3348, 0.601], ["N", 0.6601, 0.6693, 0.6034], ["N", 0.8283, 0.0009, 0.6027], ["N", 0.6592, 0.1699, 0.6019], ["N", 0.8349, 0.5054, 0.6028], ["N", 0.993, 0.8348, 0.6034], ["N", 0.9938, 0.3306, 0.6025], ["Ga", 0.1664, 0.6667, 0.5598], ["Ga", 0.3327, 0.9991, 0.5588], ["Ga", 0.1657, 0.1665, 0.5587], ["Ga", 0.3334, 0.5002, 0.5588], ["Ga", 0.4995, 0.8335, 0.5591], ["Ga", 0.5016, 0.3338, 0.5587], ["Ga", 0.6662, 0.6676, 0.5599], ["Ga", 0.8325, 0.9999, 0.5597], ["Ga", 0.6655, 0.1676, 0.5594], ["Ga", 0.8335, 0.5006, 0.5598], ["Ga", 0.9987, 0.8334, 0.5599], ["Ga", 0.9988, 0.3328, 0.5594], ["N", 0.0, 0.5, 0.5453], ["N", 0.1667, 0.8333, 0.5453], ["N", 0.0, 0.0, 0.5453], ["N", 0.1667, 0.3333, 0.5453], ["N", 0.3333, 0.6667, 0.5453], ["N", 0.3333, 0.1667, 0.5453], ["N", 0.5, 0.5, 0.5453], ["N", 0.6667, 0.8333, 0.5453], ["N", 0.5, 0.0, 0.5453], ["N", 0.6667, 0.3333, 0.5453], ["N", 0.8333, 0.6667, 0.5453], ["N", 0.8333, 0.1667, 0.5453], ["Ga", 0.0, 0.5, 0.5023], ["Ga", 0.1667, 0.8333, 0.5023], ["Ga", 0.0, 0.0, 0.5023], ["Ga", 0.1667, 0.3333, 0.5023], ["Ga", 0.3333, 0.6667, 0.5023], ["Ga", 0.3333, 0.1667, 0.5023], ["Ga", 0.5, 0.5, 0.5023], ["Ga", 0.6667, 0.8333, 0.5023], ["Ga", 0.5, 0.0, 0.5023], ["Ga", 0.6667, 0.3333, 0.5023], ["Ga", 0.8333, 0.6667, 0.5023], ["Ga", 0.8333, 0.1667, 0.5023], ["N", 0.1667, 0.6667, 0.4882], ["N", 0.3333, 1.0, 0.4882], ["N", 0.1667, 0.1667, 0.4882], ["N", 0.3333, 0.5, 0.4882], ["N", 0.5, 0.8333, 0.4882], ["N", 0.5, 0.3333, 0.4882], ["N", 0.6667, 0.6667, 0.4882], ["N", 0.8333, 1.0, 0.4882], ["N", 0.6667, 0.1667, 0.4882], ["N", 0.8333, 0.5, 0.4882], ["N", 0.0, 0.8333, 0.4882], ["N", 1.0, 0.3333, 0.4882], ["Ga", 0.1667, 0.6667, 0.4452], ["Ga", 0.3333, 1.0, 0.4452], ["Ga", 0.1667, 0.1667, 0.4452], ["Ga", 0.3333, 0.5, 0.4452], ["Ga", 0.5, 0.8333, 0.4452], ["Ga", 0.5, 0.3333, 0.4452], ["Ga", 0.6667, 0.6667, 0.4452], ["Ga", 0.8333, 1.0, 0.4452], ["Ga", 0.6667, 0.1667, 0.4452], ["Ga", 0.8333, 0.5, 0.4452], ["Ga", 0.0, 0.8333, 0.4452], ["Ga", 1.0, 0.3333, 0.4452], ["N", 0.0, 0.5, 0.4312], ["N", 0.1667, 0.8333, 0.4312], ["N", 0.0, 0.0, 0.4312], ["N", 0.1667, 0.3333, 0.4312], ["N", 0.3333, 0.6667, 0.4312], ["N", 0.3333, 0.1667, 0.4312], ["N", 0.5, 0.5, 0.4312], ["N", 0.6667, 0.8333, 0.4312], ["N", 0.5, 0.0, 0.4312], ["N", 0.6667, 0.3333, 0.4312], ["N", 0.8333, 0.6667, 0.4312], ["N", 0.8333, 0.1667, 0.4312], ["Ga", 0.0, 0.5, 0.3882], ["Ga", 0.1667, 0.8333, 0.3882], ["Ga", 0.0, 0.0, 0.3882], ["Ga", 0.1667, 0.3333, 0.3882], ["Ga", 0.3333, 0.6667, 0.3882], ["Ga", 0.3333, 0.1667, 0.3882], ["Ga", 0.5, 0.5, 0.3882], ["Ga", 0.6667, 0.8333, 0.3882], ["Ga", 0.5, 0.0, 0.3882], ["Ga", 0.6667, 0.3333, 0.3882], ["Ga", 0.8333, 0.6667, 0.3882], ["Ga", 0.8333, 0.1667, 0.3882], ["N", 0.1667, 0.6667, 0.3741], ["N", 0.3333, 1.0, 0.3741], ["N", 0.1667, 0.1667, 0.3741], ["N", 0.3333, 0.5, 0.3741], ["N", 0.5, 0.8333, 0.3741], ["N", 0.5, 0.3333, 0.3741], ["N", 0.6667, 0.6667, 0.3741], ["N", 0.8333, 1.0, 0.3741], ["N", 0.6667, 0.1667, 0.3741], ["N", 0.8333, 0.5, 0.3741], ["N", 0.0, 0.8333, 0.3741], ["N", 1.0, 0.3333, 0.3741], ["H", 0.3333, 1.0, 0.3517], ["H", 0.1667, 0.1667, 0.3517], ["H", 0.3333, 0.5, 0.3517], ["H", 0.5, 0.8333, 0.3517], ["H", 0.6667, 0.6667, 0.3517], ["H", 0.6667, 0.1667, 0.3517], ["H", 0.8333, 0.5, 0.3517], ["H", 0.0, 0.8333, 0.3517], ["H", 1.0, 0.3333, 0.3517], ["Ga", 0.0138, 0.5015, 0.9978], ["Ga", 0.1663, 0.8343, 0.0024], ["Ga", 0.003, 0.0021, 0.0022], ["Ga", 0.1757, 0.3352, 0.9977], ["Ga", 0.3452, 0.6742, 0.9991], ["Ga", 0.3362, 0.1613, 0.0014], ["Ga", 0.5071, 0.5022, 0.9997], ["Ga", 0.677, 0.8383, 0.0017], ["Ga", 0.5112, 0.9989, 0.9996], ["Ga", 0.6688, 0.3281, 0.9982], ["Ga", 0.8366, 0.6662, 0.0005], ["Ga", 0.8435, 0.1681, 0.0019], ["N", 0.174, 0.6699, 0.0136], ["N", 0.3411, 0.9967, 0.0144], ["N", 0.1727, 0.1685, 0.0139], ["N", 0.3396, 0.5028, 0.0129], ["N", 0.5086, 0.8349, 0.0154], ["N", 0.5046, 0.333, 0.0132], ["N", 0.6708, 0.6663, 0.0144], ["N", 0.8396, 0.0031, 0.0164], ["N", 0.6743, 0.1684, 0.0142], ["N", 0.8391, 0.497, 0.0113], ["N", 0.9991, 0.8324, 0.0158], ["N", 0.0106, 0.3357, 0.0139], ["Ga", 0.1679, 0.6667, 0.0567], ["Ga", 0.3348, 0.9993, 0.0572], ["Ga", 0.1675, 0.1677, 0.057], ["Ga", 0.3338, 0.5004, 0.0562], ["Ga", 0.5005, 0.8334, 0.0574], ["Ga", 0.501, 0.3337, 0.0566], ["Ga", 0.6671, 0.6666, 0.0572], ["Ga", 0.8338, 0.0004, 0.0582], ["Ga", 0.6673, 0.1668, 0.0569], ["Ga", 0.8344, 0.4991, 0.0559], ["Ga", 0.9994, 0.833, 0.0579], ["Ga", 0.0022, 0.3342, 0.0567], ["N", 0.0, 0.5, 0.0711], ["N", 0.1667, 0.8333, 0.0711], ["N", 0.0, 0.0, 0.0711], ["N", 0.1667, 0.3333, 0.0711], ["N", 0.3333, 0.6667, 0.0711], ["N", 0.3333, 0.1667, 0.0711], ["N", 0.5, 0.5, 0.0711], ["N", 0.6667, 0.8333, 0.0711], ["N", 0.5, 0.0, 0.0711], ["N", 0.6667, 0.3333, 0.0711], ["N", 0.8333, 0.6667, 0.0711], ["N", 0.8333, 0.1667, 0.0711], ["Ga", 0.0, 0.5, 0.1141], ["Ga", 0.1667, 0.8333, 0.1141], ["Ga", 0.0, 0.0, 0.1141], ["Ga", 0.1667, 0.3333, 0.1141], ["Ga", 0.3333, 0.6667, 0.1141], ["Ga", 0.3333, 0.1667, 0.1141], ["Ga", 0.5, 0.5, 0.1141], ["Ga", 0.6667, 0.8333, 0.1141], ["Ga", 0.5, 0.0, 0.1141], ["Ga", 0.6667, 0.3333, 0.1141], ["Ga", 0.8333, 0.6667, 0.1141], ["Ga", 0.8333, 0.1667, 0.1141], ["N", 0.1667, 0.6667, 0.1282], ["N", 0.3333, 1.0, 0.1282], ["N", 0.1667, 0.1667, 0.1282], ["N", 0.3333, 0.5, 0.1282], ["N", 0.5, 0.8333, 0.1282], ["N", 0.5, 0.3333, 0.1282], ["N", 0.6667, 0.6667, 0.1282], ["N", 0.8333, 1.0, 0.1282], ["N", 0.6667, 0.1667, 0.1282], ["N", 0.8333, 0.5, 0.1282], ["N", 0.0, 0.8333, 0.1282], ["N", 1.0, 0.3333, 0.1282], ["Ga", 0.1667, 0.6667, 0.1712], ["Ga", 0.3333, 1.0, 0.1712], ["Ga", 0.1667, 0.1667, 0.1712], ["Ga", 0.3333, 0.5, 0.1712], ["Ga", 0.5, 0.8333, 0.1712], ["Ga", 0.5, 0.3333, 0.1712], ["Ga", 0.6667, 0.6667, 0.1712], ["Ga", 0.8333, 1.0, 0.1712], ["Ga", 0.6667, 0.1667, 0.1712], ["Ga", 0.8333, 0.5, 0.1712], ["Ga", 0.0, 0.8333, 0.1712], ["Ga", 1.0, 0.3333, 0.1712], ["N", 0.0, 0.5, 0.1852], ["N", 0.1667, 0.8333, 0.1852], ["N", 0.0, 0.0, 0.1852], ["N", 0.1667, 0.3333, 0.1852], ["N", 0.3333, 0.6667, 0.1852], ["N", 0.3333, 0.1667, 0.1852], ["N", 0.5, 0.5, 0.1852], ["N", 0.6667, 0.8333, 0.1852], ["N", 0.5, 0.0, 0.1852], ["N", 0.6667, 0.3333, 0.1852], ["N", 0.8333, 0.6667, 0.1852], ["N", 0.8333, 0.1667, 0.1852], ["Ga", 0.0, 0.5, 0.2282], ["Ga", 0.1667, 0.8333, 0.2282], ["Ga", 0.0, 0.0, 0.2282], ["Ga", 0.1667, 0.3333, 0.2282], ["Ga", 0.3333, 0.6667, 0.2282], ["Ga", 0.3333, 0.1667, 0.2282], ["Ga", 0.5, 0.5, 0.2282], ["Ga", 0.6667, 0.8333, 0.2282], ["Ga", 0.5, 0.0, 0.2282], ["Ga", 0.6667, 0.3333, 0.2282], ["Ga", 0.8333, 0.6667, 0.2282], ["Ga", 0.8333, 0.1667, 0.2282], ["N", 0.1667, 0.6667, 0.2423], ["N", 0.3333, 1.0, 0.2423], ["N", 0.1667, 0.1667, 0.2423], ["N", 0.3333, 0.5, 0.2423], ["N", 0.5, 0.8333, 0.2423], ["N", 0.5, 0.3333, 0.2423], ["N", 0.6667, 0.6667, 0.2423], ["N", 0.8333, 1.0, 0.2423], ["N", 0.6667, 0.1667, 0.2423], ["N", 0.8333, 0.5, 0.2423], ["N", 0.0, 0.8333, 0.2423], ["N", 1.0, 0.3333, 0.2423], ["H", 0.3333, 1.0, 0.2647], ["H", 0.1667, 0.1667, 0.2647], ["H", 0.3333, 0.5, 0.2647], ["H", 0.5, 0.8333, 0.2647], ["H", 0.6667, 0.6667, 0.2647], ["H", 0.6667, 0.1667, 0.2647], ["H", 0.8333, 0.5, 0.2647], ["H", 0.0, 0.8333, 0.2647], ["H", 1.0, 0.3333, 0.2647], ["O", 0.7929, 0.0506, 0.7325], ["O", 0.7126, 0.3848, 0.658], ["O", 0.401, 0.3114, 0.9162], ["O", 0.5228, 0.5018, 0.9581], ["Al", 0.2704, 0.9762, 0.9383], ["Al", 0.4489, 0.9657, 0.891], ["Al", 0.5555, 0.8442, 0.9401], ["O", 0.2647, 0.0811, 0.8118], ["Al", 0.2147, 0.6551, 0.8018], ["Al", 0.2962, 0.5806, 0.7435], ["Al", 0.5236, 0.7626, 0.7882], ["O", 0.5185, 0.3491, 0.6997], ["Al", 0.1748, 0.4934, 0.6736], ["Al", 0.8983, 0.9729, 0.7371], ["Al", 0.3218, 0.0099, 0.6697], ["O", 0.7016, 0.8613, 0.9619], ["O", 0.3233, 0.0515, 0.7069], ["Al", 0.8513, 0.0003, 0.9385], ["O", 0.9766, 0.1297, 0.9083], ["O", 0.0086, 0.9547, 0.7114], ["Al", 0.6041, 0.1035, 0.787], ["O", 0.5364, 0.8729, 0.7042], ["O", 0.5897, 0.9406, 0.7747], ["Al", 0.8829, 0.5517, 0.7245], ["Al", 0.6238, 0.0174, 0.6767], ["Al", 0.0495, 0.3474, 0.8355], ["Sc", 0.0155, 0.3332, 0.9302], ["O", 0.7485, 0.2721, 0.7871], ["O", 0.1463, 0.9902, 0.9146], ["O", 0.6178, 0.0811, 0.8741], ["Al", 0.1829, 0.085, 0.7276], ["O", 0.5918, 0.7039, 0.9186], ["O", 0.9743, 0.6912, 0.8883], ["Al", 0.0775, 0.07, 0.889], ["O", 0.2282, 0.8185, 0.9172], ["O", 0.1696, 0.9218, 0.7552], ["Al", 0.4833, 0.2348, 0.9378], ["O", 0.0636, 0.4961, 0.9031], ["O", 0.1624, 0.8651, 0.6574], ["O", 0.3863, 0.7132, 0.9596], ["Al", 0.3896, 0.3801, 0.7704], ["Al", 0.6466, 0.517, 0.6792], ["O", 0.4777, 0.4523, 0.8629], ["O", 0.3015, 0.9124, 0.8664], ["Al", 0.6754, 0.7882, 0.8445], ["Al", 0.493, 0.7242, 0.6804], ["O", 0.7409, 0.8124, 0.7416], ["Al", 0.4599, 0.667, 0.8936], ["O", 0.0365, 0.7079, 0.7132], ["O", 0.2008, 0.3423, 0.9569], ["O", 0.8164, 0.2884, 0.9165], ["O", 0.7727, 0.163, 0.6555], ["O", 0.639, 0.2774, 0.9573], ["Al", 0.7902, 0.0901, 0.8799], ["O", 0.2058, 0.1983, 0.8643], ["O", 0.4953, 0.6866, 0.8563], ["O", 0.3657, 0.638, 0.8058], ["O", 0.4754, 0.0997, 0.7636], ["O", 0.01, 0.4712, 0.658], ["Al", 0.3724, 0.3061, 0.677], ["Al", 0.085, 0.2664, 0.7697], ["Al", 0.3057, 0.0574, 0.7751], ["O", 0.9723, 0.2518, 0.6949], ["Al", 0.3595, 0.4283, 0.9371], ["O", 0.9658, 0.3159, 0.7564], ["O", 0.8577, 0.394, 0.7111], ["O", 0.4713, 0.0026, 0.657], ["O", 0.3419, 0.1335, 0.9616], ["O", 0.1349, 0.8582, 0.9634], ["O", 0.5504, 0.4952, 0.7575], ["O", 0.8075, 0.6695, 0.6585], ["O", 0.1775, 0.3432, 0.6558], ["Al", 0.6318, 0.6303, 0.7327], ["O", 0.3203, 0.5257, 0.9122], ["O", 0.0381, 0.9235, 0.8661], ["Al", 0.2226, 0.2138, 0.8241], ["O", 0.9016, 0.2448, 0.8573], ["O", 0.2135, 0.6671, 0.7614], ["O", 0.217, 0.4471, 0.8488], ["O", 0.0656, 0.5038, 0.9592], ["O", 0.4404, 0.0778, 0.9183], ["Al", 0.1107, 0.7419, 0.7493], ["Sc", 0.5139, 0.1932, 0.7227], ["Al", 0.3845, 0.5237, 0.835], ["O", 0.6575, 0.7704, 0.8075], ["Al", 0.3799, 0.2837, 0.8776], ["O", 0.2553, 0.8265, 0.8097], ["O", 0.4807, 0.7008, 0.7504], ["O", 0.0821, 0.2348, 0.8088], ["Al", 0.8341, 0.3357, 0.6732], ["O", 0.837, 0.6852, 0.9596], ["O", 0.7128, 0.0132, 0.9186], ["Al", 0.6541, 0.5059, 0.8699], ["O", 0.0524, 0.1084, 0.7534], ["O", 0.3348, 0.6427, 0.6566], ["O", 0.0489, 0.4817, 0.8088], ["Sc", 0.9822, 0.8111, 0.6817], ["O", 0.3373, 0.1633, 0.6532], ["O", 0.2515, 0.4146, 0.7601], ["Al", 0.6864, 0.6326, 0.9352], ["O", 0.7814, 0.9382, 0.8644], ["Al", 0.0674, 0.184, 0.6779], ["Al", 0.1406, 0.8499, 0.8867], ["Sc", 0.8755, 0.4687, 0.8944], ["O", 0.6243, 0.8616, 0.6563], ["O", 0.2167, 0.2194, 0.6995], ["O", 0.9823, 0.9939, 0.9619], ["Al", 0.8816, 0.7865, 0.8808], ["O", 0.5563, 0.999, 0.9601], ["O", 0.8591, 0.1678, 0.9608], ["O", 0.7443, 0.6797, 0.8574], ["O", 0.6618, 0.1538, 0.7052], ["O", 0.9409, 0.5714, 0.7616], ["Al", 0.8566, 0.2312, 0.7238], ["O", 0.2502, 0.5524, 0.7074], ["O", 0.719, 0.3911, 0.86], ["Sc", 0.2205, 0.6409, 0.9295], ["O", 0.3674, 0.3736, 0.8099], ["O", 0.7056, 0.5249, 0.9077], ["O", 0.0014, 0.0276, 0.6571], ["Al", 0.9146, 0.4137, 0.7804], ["O", 0.5233, 0.0843, 0.8215], ["O", 0.3206, 0.2049, 0.7551], ["O", 0.4886, 0.4564, 0.6544], ["O", 0.7537, 0.5868, 0.7135], ["O", 0.4494, 0.8158, 0.9055], ["O", 0.5629, 0.6275, 0.6966], ["Al", 0.6055, 0.2079, 0.8521], ["Al", 0.9844, 0.8498, 0.9453], ["Al", 0.6228, 0.89, 0.7385], ["O", 0.4436, 0.1862, 0.8619], ["Al", 0.3362, 0.9831, 0.8307], ["Al", 0.703, 0.1526, 0.9418], ["O", 0.8661, 0.8421, 0.9167]]}, "structure_after_r2scan": {"lattice_angstrom": [[9.567, 5.524, 0.0], [-9.567, 5.524, 0.0], [0.0, 0.0, 45.518]], "sites_fractional": [["Ga", 0.9981, 0.4992, 0.6171], ["Ga", 0.159, 0.834, 0.6165], ["Ga", 0.997, 0.0074, 0.6173], ["Ga", 0.1642, 0.3343, 0.6146], ["Ga", 0.3354, 0.6691, 0.6158], ["Ga", 0.3329, 0.1692, 0.613], ["Ga", 0.4942, 0.4949, 0.6153], ["Ga", 0.6613, 0.8379, 0.6173], ["Ga", 0.4935, 0.0015, 0.6157], ["Ga", 0.6687, 0.3388, 0.6187], ["Ga", 0.8257, 0.6667, 0.6177], ["Ga", 0.821, 0.1618, 0.6165], ["N", 0.1647, 0.6678, 0.6038], ["N", 0.3261, 0.9972, 0.6017], ["N", 0.1655, 0.1695, 0.6013], ["N", 0.331, 0.5007, 0.6014], ["N", 0.4954, 0.8364, 0.6017], ["N", 0.5032, 0.3337, 0.6012], ["N", 0.6599, 0.6683, 0.6035], ["N", 0.8274, 0.0003, 0.6023], ["N", 0.6589, 0.1691, 0.6021], ["N", 0.8351, 0.5049, 0.6028], ["N", 0.993, 0.8356, 0.6036], ["N", 0.9928, 0.3296, 0.6027], ["Ga", 0.1663, 0.6667, 0.5599], ["Ga", 0.3327, 0.9991, 0.559], ["Ga", 0.166, 0.1668, 0.5588], ["Ga", 0.3334, 0.5001, 0.5589], ["Ga", 0.4998, 0.8339, 0.5592], ["Ga", 0.5018, 0.3336, 0.559], ["Ga", 0.6661, 0.6674, 0.56], ["Ga", 0.8324, 0.0001, 0.5596], ["Ga", 0.6655, 0.1676, 0.5595], ["Ga", 0.8334, 0.5006, 0.5599], ["Ga", 0.9985, 0.8336, 0.5601], ["Ga", 0.9984, 0.3325, 0.5596], ["N", 0.0, 0.5, 0.5453], ["N", 0.1667, 0.8333, 0.5453], ["N", 0.0, 0.0, 0.5453], ["N", 0.1667, 0.3333, 0.5453], ["N", 0.3333, 0.6667, 0.5453], ["N", 0.3333, 0.1667, 0.5453], ["N", 0.5, 0.5, 0.5453], ["N", 0.6667, 0.8333, 0.5453], ["N", 0.5, 0.0, 0.5453], ["N", 0.6667, 0.3333, 0.5453], ["N", 0.8333, 0.6667, 0.5453], ["N", 0.8333, 0.1667, 0.5453], ["Ga", 0.0, 0.5, 0.5023], ["Ga", 0.1667, 0.8333, 0.5023], ["Ga", 0.0, 0.0, 0.5023], ["Ga", 0.1667, 0.3333, 0.5023], ["Ga", 0.3333, 0.6667, 0.5023], ["Ga", 0.3333, 0.1667, 0.5023], ["Ga", 0.5, 0.5, 0.5023], ["Ga", 0.6667, 0.8333, 0.5023], ["Ga", 0.5, 0.0, 0.5023], ["Ga", 0.6667, 0.3333, 0.5023], ["Ga", 0.8333, 0.6667, 0.5023], ["Ga", 0.8333, 0.1667, 0.5023], ["N", 0.1667, 0.6667, 0.4882], ["N", 0.3333, 1.0, 0.4882], ["N", 0.1667, 0.1667, 0.4882], ["N", 0.3333, 0.5, 0.4882], ["N", 0.5, 0.8333, 0.4882], ["N", 0.5, 0.3333, 0.4882], ["N", 0.6667, 0.6667, 0.4882], ["N", 0.8333, 1.0, 0.4882], ["N", 0.6667, 0.1667, 0.4882], ["N", 0.8333, 0.5, 0.4882], ["N", 0.0, 0.8333, 0.4882], ["N", 1.0, 0.3333, 0.4882], ["Ga", 0.1667, 0.6667, 0.4452], ["Ga", 0.3333, 1.0, 0.4452], ["Ga", 0.1667, 0.1667, 0.4452], ["Ga", 0.3333, 0.5, 0.4452], ["Ga", 0.5, 0.8333, 0.4452], ["Ga", 0.5, 0.3333, 0.4452], ["Ga", 0.6667, 0.6667, 0.4452], ["Ga", 0.8333, 1.0, 0.4452], ["Ga", 0.6667, 0.1667, 0.4452], ["Ga", 0.8333, 0.5, 0.4452], ["Ga", 0.0, 0.8333, 0.4452], ["Ga", 1.0, 0.3333, 0.4452], ["N", 0.0, 0.5, 0.4312], ["N", 0.1667, 0.8333, 0.4312], ["N", 0.0, 0.0, 0.4312], ["N", 0.1667, 0.3333, 0.4312], ["N", 0.3333, 0.6667, 0.4312], ["N", 0.3333, 0.1667, 0.4312], ["N", 0.5, 0.5, 0.4312], ["N", 0.6667, 0.8333, 0.4312], ["N", 0.5, 0.0, 0.4312], ["N", 0.6667, 0.3333, 0.4312], ["N", 0.8333, 0.6667, 0.4312], ["N", 0.8333, 0.1667, 0.4312], ["Ga", 0.0, 0.5, 0.3882], ["Ga", 0.1667, 0.8333, 0.3882], ["Ga", 0.0, 0.0, 0.3882], ["Ga", 0.1667, 0.3333, 0.3882], ["Ga", 0.3333, 0.6667, 0.3882], ["Ga", 0.3333, 0.1667, 0.3882], ["Ga", 0.5, 0.5, 0.3882], ["Ga", 0.6667, 0.8333, 0.3882], ["Ga", 0.5, 0.0, 0.3882], ["Ga", 0.6667, 0.3333, 0.3882], ["Ga", 0.8333, 0.6667, 0.3882], ["Ga", 0.8333, 0.1667, 0.3882], ["N", 0.1667, 0.6667, 0.3741], ["N", 0.3333, 1.0, 0.3741], ["N", 0.1667, 0.1667, 0.3741], ["N", 0.3333, 0.5, 0.3741], ["N", 0.5, 0.8333, 0.3741], ["N", 0.5, 0.3333, 0.3741], ["N", 0.6667, 0.6667, 0.3741], ["N", 0.8333, 1.0, 0.3741], ["N", 0.6667, 0.1667, 0.3741], ["N", 0.8333, 0.5, 0.3741], ["N", 0.0, 0.8333, 0.3741], ["N", 1.0, 0.3333, 0.3741], ["H", 0.3333, 1.0, 0.3517], ["H", 0.1667, 0.1667, 0.3517], ["H", 0.3333, 0.5, 0.3517], ["H", 0.5, 0.8333, 0.3517], ["H", 0.6667, 0.6667, 0.3517], ["H", 0.6667, 0.1667, 0.3517], ["H", 0.8333, 0.5, 0.3517], ["H", 0.0, 0.8333, 0.3517], ["H", 1.0, 0.3333, 0.3517], ["Ga", 0.0112, 0.4999, 0.9978], ["Ga", 0.1642, 0.8333, 0.0025], ["Ga", 0.0007, 0.0, 0.002], ["Ga", 0.1739, 0.3341, 0.9977], ["Ga", 0.3428, 0.6725, 0.9991], ["Ga", 0.3341, 0.1601, 0.0013], ["Ga", 0.5052, 0.5014, 0.9995], ["Ga", 0.6743, 0.8362, 0.0017], ["Ga", 0.5089, 0.997, 0.9996], ["Ga", 0.666, 0.3263, 0.9981], ["Ga", 0.8346, 0.6643, 0.0003], ["Ga", 0.8414, 0.1667, 0.0017], ["N", 0.1721, 0.6685, 0.0135], ["N", 0.3395, 0.9958, 0.0144], ["N", 0.1705, 0.1667, 0.0138], ["N", 0.3381, 0.5018, 0.0129], ["N", 0.5067, 0.8334, 0.0153], ["N", 0.5027, 0.332, 0.0131], ["N", 0.6694, 0.6651, 0.0143], ["N", 0.8375, 0.0017, 0.0162], ["N", 0.6724, 0.1669, 0.0141], ["N", 0.837, 0.4952, 0.0114], ["N", 0.997, 0.831, 0.0158], ["N", 0.0086, 0.3341, 0.0137], ["Ga", 0.1675, 0.6664, 0.0565], ["Ga", 0.3348, 0.9993, 0.0571], ["Ga", 0.1671, 0.1675, 0.0568], ["Ga", 0.3337, 0.5003, 0.0562], ["Ga", 0.5004, 0.8334, 0.0573], ["Ga", 0.5009, 0.3336, 0.0565], ["Ga", 0.6668, 0.6664, 0.0571], ["Ga", 0.8335, 0.0003, 0.058], ["Ga", 0.6672, 0.1667, 0.0568], ["Ga", 0.834, 0.4988, 0.0558], ["Ga", 0.999, 0.8329, 0.0579], ["Ga", 0.0018, 0.3338, 0.0565], ["N", 0.0, 0.5, 0.0711], ["N", 0.1667, 0.8333, 0.0711], ["N", 0.0, 0.0, 0.0711], ["N", 0.1667, 0.3333, 0.0711], ["N", 0.3333, 0.6667, 0.0711], ["N", 0.3333, 0.1667, 0.0711], ["N", 0.5, 0.5, 0.0711], ["N", 0.6667, 0.8333, 0.0711], ["N", 0.5, 0.0, 0.0711], ["N", 0.6667, 0.3333, 0.0711], ["N", 0.8333, 0.6667, 0.0711], ["N", 0.8333, 0.1667, 0.0711], ["Ga", 0.0, 0.5, 0.1141], ["Ga", 0.1667, 0.8333, 0.1141], ["Ga", 0.0, 0.0, 0.1141], ["Ga", 0.1667, 0.3333, 0.1141], ["Ga", 0.3333, 0.6667, 0.1141], ["Ga", 0.3333, 0.1667, 0.1141], ["Ga", 0.5, 0.5, 0.1141], ["Ga", 0.6667, 0.8333, 0.1141], ["Ga", 0.5, 0.0, 0.1141], ["Ga", 0.6667, 0.3333, 0.1141], ["Ga", 0.8333, 0.6667, 0.1141], ["Ga", 0.8333, 0.1667, 0.1141], ["N", 0.1667, 0.6667, 0.1282], ["N", 0.3333, 1.0, 0.1282], ["N", 0.1667, 0.1667, 0.1282], ["N", 0.3333, 0.5, 0.1282], ["N", 0.5, 0.8333, 0.1282], ["N", 0.5, 0.3333, 0.1282], ["N", 0.6667, 0.6667, 0.1282], ["N", 0.8333, 1.0, 0.1282], ["N", 0.6667, 0.1667, 0.1282], ["N", 0.8333, 0.5, 0.1282], ["N", 0.0, 0.8333, 0.1282], ["N", 1.0, 0.3333, 0.1282], ["Ga", 0.1667, 0.6667, 0.1712], ["Ga", 0.3333, 1.0, 0.1712], ["Ga", 0.1667, 0.1667, 0.1712], ["Ga", 0.3333, 0.5, 0.1712], ["Ga", 0.5, 0.8333, 0.1712], ["Ga", 0.5, 0.3333, 0.1712], ["Ga", 0.6667, 0.6667, 0.1712], ["Ga", 0.8333, 1.0, 0.1712], ["Ga", 0.6667, 0.1667, 0.1712], ["Ga", 0.8333, 0.5, 0.1712], ["Ga", 0.0, 0.8333, 0.1712], ["Ga", 1.0, 0.3333, 0.1712], ["N", 0.0, 0.5, 0.1852], ["N", 0.1667, 0.8333, 0.1852], ["N", 0.0, 0.0, 0.1852], ["N", 0.1667, 0.3333, 0.1852], ["N", 0.3333, 0.6667, 0.1852], ["N", 0.3333, 0.1667, 0.1852], ["N", 0.5, 0.5, 0.1852], ["N", 0.6667, 0.8333, 0.1852], ["N", 0.5, 0.0, 0.1852], ["N", 0.6667, 0.3333, 0.1852], ["N", 0.8333, 0.6667, 0.1852], ["N", 0.8333, 0.1667, 0.1852], ["Ga", 0.0, 0.5, 0.2282], ["Ga", 0.1667, 0.8333, 0.2282], ["Ga", 0.0, 0.0, 0.2282], ["Ga", 0.1667, 0.3333, 0.2282], ["Ga", 0.3333, 0.6667, 0.2282], ["Ga", 0.3333, 0.1667, 0.2282], ["Ga", 0.5, 0.5, 0.2282], ["Ga", 0.6667, 0.8333, 0.2282], ["Ga", 0.5, 0.0, 0.2282], ["Ga", 0.6667, 0.3333, 0.2282], ["Ga", 0.8333, 0.6667, 0.2282], ["Ga", 0.8333, 0.1667, 0.2282], ["N", 0.1667, 0.6667, 0.2423], ["N", 0.3333, 1.0, 0.2423], ["N", 0.1667, 0.1667, 0.2423], ["N", 0.3333, 0.5, 0.2423], ["N", 0.5, 0.8333, 0.2423], ["N", 0.5, 0.3333, 0.2423], ["N", 0.6667, 0.6667, 0.2423], ["N", 0.8333, 1.0, 0.2423], ["N", 0.6667, 0.1667, 0.2423], ["N", 0.8333, 0.5, 0.2423], ["N", 0.0, 0.8333, 0.2423], ["N", 1.0, 0.3333, 0.2423], ["H", 0.3333, 1.0, 0.2647], ["H", 0.1667, 0.1667, 0.2647], ["H", 0.3333, 0.5, 0.2647], ["H", 0.5, 0.8333, 0.2647], ["H", 0.6667, 0.6667, 0.2647], ["H", 0.6667, 0.1667, 0.2647], ["H", 0.8333, 0.5, 0.2647], ["H", 0.0, 0.8333, 0.2647], ["H", 1.0, 0.3333, 0.2647], ["O", 0.7892, 0.038, 0.7316], ["O", 0.7165, 0.382, 0.6586], ["O", 0.3933, 0.3089, 0.9166], ["O", 0.5182, 0.5024, 0.958], ["Al", 0.2636, 0.9725, 0.9383], ["Al", 0.4415, 0.9637, 0.8908], ["Al", 0.5479, 0.8387, 0.9397], ["O", 0.2567, 0.0633, 0.8118], ["Al", 0.205, 0.6296, 0.8028], ["Al", 0.2905, 0.5681, 0.7436], ["Al", 0.5152, 0.7501, 0.7878], ["O", 0.5162, 0.3409, 0.6997], ["Al", 0.1801, 0.5012, 0.673], ["Al", 0.8934, 0.9591, 0.7359], ["Al", 0.3175, 0.0048, 0.67], ["O", 0.6936, 0.8546, 0.9618], ["O", 0.3159, 0.046, 0.7072], ["Al", 0.8436, 0.9941, 0.9388], ["O", 0.9682, 0.1213, 0.9083], ["O", 0.006, 0.9393, 0.7108], ["Al", 0.5926, 0.0893, 0.7873], ["O", 0.533, 0.8643, 0.7042], ["O", 0.5804, 0.9284, 0.7744], ["Al", 0.8748, 0.5378, 0.7262], ["Al", 0.6199, 0.0118, 0.6772], ["Al", 0.0416, 0.3284, 0.8354], ["Sc", 0.0066, 0.3294, 0.9297], ["O", 0.7369, 0.2574, 0.7869], ["O", 0.1355, 0.9843, 0.9153], ["O", 0.6124, 0.0709, 0.8738], ["Al", 0.1774, 0.081, 0.726], ["O", 0.5812, 0.6988, 0.9182], ["O", 0.9619, 0.6913, 0.8886], ["Al", 0.0757, 0.0698, 0.8893], ["O", 0.2175, 0.8137, 0.917], ["O", 0.1615, 0.902, 0.7565], ["Al", 0.4769, 0.2319, 0.9377], ["O", 0.0538, 0.4926, 0.9029], ["O", 0.1578, 0.8589, 0.6579], ["O", 0.3785, 0.7091, 0.9594], ["Al", 0.3831, 0.3684, 0.7704], ["Al", 0.6477, 0.5068, 0.6789], ["O", 0.473, 0.4466, 0.8619], ["O", 0.2925, 0.9115, 0.8667], ["Al", 0.6637, 0.7735, 0.8441], ["Al", 0.4975, 0.7216, 0.68], ["O", 0.7361, 0.8008, 0.7416], ["Al", 0.4501, 0.6629, 0.8932], ["O", 0.0331, 0.6883, 0.7147], ["O", 0.1964, 0.3417, 0.9571], ["O", 0.8081, 0.2849, 0.9165], ["O", 0.7666, 0.1589, 0.6556], ["O", 0.632, 0.2725, 0.9575], ["Al", 0.7822, 0.0737, 0.8798], ["O", 0.2044, 0.1929, 0.8642], ["O", 0.4846, 0.6775, 0.8558], ["O", 0.36, 0.6186, 0.8051], ["O", 0.4652, 0.0871, 0.7638], ["O", 0.0128, 0.4748, 0.6582], ["Al", 0.371, 0.3021, 0.6773], ["Al", 0.0779, 0.253, 0.7694], ["Al", 0.2951, 0.0448, 0.7744], ["O", 0.9608, 0.2512, 0.6941], ["Al", 0.355, 0.4286, 0.9371], ["O", 0.9562, 0.3005, 0.7567], ["O", 0.844, 0.3806, 0.7122], ["O", 0.4671, 0.9971, 0.6574], ["O", 0.3357, 0.131, 0.9616], ["O", 0.1302, 0.8554, 0.9636], ["O", 0.5435, 0.4818, 0.7568], ["O", 0.8076, 0.6622, 0.6585], ["O", 0.178, 0.3498, 0.6558], ["Al", 0.6256, 0.6196, 0.7325], ["O", 0.311, 0.5212, 0.9117], ["O", 0.0314, 0.9235, 0.8663], ["Al", 0.2174, 0.1978, 0.8241], ["O", 0.8949, 0.2196, 0.8564], ["O", 0.2043, 0.6469, 0.7626], ["O", 0.2083, 0.4353, 0.8483], ["O", 0.057, 0.5, 0.9589], ["O", 0.4335, 0.0729, 0.9187], ["Al", 0.1038, 0.7242, 0.7513], ["Sc", 0.5088, 0.1846, 0.7235], ["Al", 0.3768, 0.509, 0.8351], ["O", 0.6513, 0.7637, 0.8072], ["Al", 0.377, 0.2815, 0.8781], ["O", 0.2439, 0.7983, 0.8117], ["O", 0.475, 0.6892, 0.7501], ["O", 0.0771, 0.2181, 0.8083], ["Al", 0.8418, 0.3322, 0.6738], ["O", 0.8331, 0.6799, 0.9595], ["O", 0.7061, 0.0067, 0.9185], ["Al", 0.6496, 0.4977, 0.8692], ["O", 0.0467, 0.0981, 0.7516], ["O", 0.3395, 0.6456, 0.6565], ["O", 0.0385, 0.4604, 0.809], ["Sc", 0.9784, 0.7861, 0.6841], ["O", 0.3345, 0.1588, 0.6535], ["O", 0.2444, 0.4012, 0.7598], ["Al", 0.6852, 0.636, 0.9343], ["O", 0.7734, 0.9159, 0.8662], ["Al", 0.0653, 0.1931, 0.6774], ["Al", 0.1292, 0.8455, 0.8867], ["Sc", 0.8669, 0.471, 0.8956], ["O", 0.6267, 0.8599, 0.6563], ["O", 0.2117, 0.2178, 0.699], ["O", 0.9741, 0.9872, 0.962], ["Al", 0.8682, 0.792, 0.8797], ["O", 0.551, 0.9943, 0.96], ["O", 0.8522, 0.1629, 0.9606], ["O", 0.7377, 0.6699, 0.8563], ["O", 0.6518, 0.1388, 0.7071], ["O", 0.9317, 0.5566, 0.7632], ["Al", 0.8451, 0.218, 0.7243], ["O", 0.2447, 0.5459, 0.7076], ["O", 0.7197, 0.3859, 0.8596], ["Sc", 0.2117, 0.6372, 0.9292], ["O", 0.3604, 0.3578, 0.8097], ["O", 0.6952, 0.518, 0.9075], ["O", 0.9981, 0.0438, 0.6559], ["Al", 0.9044, 0.3968, 0.781], ["O", 0.5121, 0.0706, 0.822], ["O", 0.3115, 0.1928, 0.7548], ["O", 0.4893, 0.4501, 0.6543], ["O", 0.7539, 0.5813, 0.7133], ["O", 0.4399, 0.8121, 0.9052], ["O", 0.5615, 0.6204, 0.6963], ["Al", 0.6019, 0.2007, 0.8523], ["Al", 0.9796, 0.8453, 0.9448], ["Al", 0.6183, 0.8798, 0.7383], ["O", 0.4499, 0.1897, 0.8647], ["Al", 0.3244, 0.9593, 0.8297], ["Al", 0.6957, 0.1478, 0.9416], ["O", 0.852, 0.8311, 0.9175]]}, "definitions": "The barrier for holes is the channel's valence edge less the insulator's, and that for electrons is the insulator's conduction edge less the channel's. By our own rule, the glass's valence edge passes over one filled level for every 20 anions, which in oxides usually puts it 0.2 to 0.7 eV under the highest, and with nitrogen can put it further. Its conduction edge passes over up to as many empty levels that are spread over fewer than ten atoms.", "run_times": ["r²SCAN and HSE06 on the channel's crystal (4 atoms): 11 s on 16 vCPUs (Intel Xeon).", "melt, quench and vibrations of the glass with PET-MAD, 6 runs (125 atoms): 1,288 to 2,532 s each on 4 vCPUs (AMD EPYC, Intel Xeon).", "r²SCAN relaxation of the glass in the DFT code, 6 runs (125 atoms): 91 to 264 s each on 16 vCPUs (AMD EPYC).", "levels of the glass in the DFT code, once with HSE06 and twice with dielectric-dependent PBE0, 6 runs (125 atoms): 146 to 462 s each on 16 vCPUs (AMD EPYC, Intel Xeon).", "melt and quench of the insulator on the channel with PET-MAD, 10 runs (302 atoms): 1,386 to 2,720 s each on 16 vCPUs (AMD EPYC).", "r²SCAN relaxation of the stack in the DFT code, 10 runs (392 atoms): 270 to 1,560 s each on 16 vCPUs (AMD EPYC, Intel Xeon)."]}